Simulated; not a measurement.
{"material": "HfO2 with Sr on 3.12% of the cation sites and compensating vacancies on 1.56% of the O sites, as a (111) film at -3% biaxial strain", "series": ["Fluorite oxides with 1 Sr on cation sites and 1 anion vacancy, in a cell of 32 formula units, as a (111) film at -3% strain: the host changes", "HfO2 with 1 Sr on cation sites and 1 anion vacancy, in a cell of 32 formula units, as a (111) film: the strain changes", "HfO2 with 1 X on cation sites and 1 anion vacancy, in a cell of 32 formula units, as a (111) film at -3% strain: the element X changes"], "method": "Plane-wave PAW DFT in our DFT code, with static nuclei, in a neutral periodic cell of 32 formula units, Hf31SrO63. Structures were searched with the learned potential PET-MAD, which also proposed the steps, and relaxed on r²SCAN+rVV10's forces at the k-point (¼, ¼, ¼). Values in r²SCAN, PBEsol and LDA are each relaxed again in that functional, on its own lattice, and HSE06's are single points on the r²SCAN+rVV10 structures. Energies, gaps and charges are taken on four k-points that include Γ, after a search for lower electronic states, which also tries spin in the main method, and in the others if the gap is narrow. A gap is between the last filled and the first empty level there, a defect's included. The smooth cutoff is centred at 570 eV, or 510 eV in HSE06. The film is a bulk cell with no surfaces, whose plane is held at this strain from the same composition's stress-free polar phase (positive is tensile). It can stretch and shear out of that plane. The polar phase's long axis is a, its polar and spacer layers alternate along b, and its polar axis is c. Space groups are those of the pure oxides. The starting state was tested for a plateau by relaxing its atoms further, towards 0.001 eV/Å, and then its cell if they moved, and any fall of over 0.5 meV per formula unit was kept. The reversed states and any minimum on a route weren't tested so. The cations are in one fixed quasi-random arrangement. Coordinations are Hoppe's effective ones, with their weighted bond lengths. The dopants' and vacancies' sites aren't searched again in the reversed state, so it can differ in energy. Uniform reversal is a climbing elastic band on which the rows of anions along c are held in step, as is the ions' net shift along a and b. The atoms are otherwise free. A barrier is its top over the starting state. That top wasn't tested for a second unstable direction, so a lower way may lie beside it. The polarisation is half the charge that a reversal moves along c, by Berry phases. Those phases, and the images' and the reversed state's energies, are at (¼, ¼, ¼). The steepest slope is the field along c at which the band's own path would run downhill throughout. Nothing is relaxed in a field, so it only estimates the intrinsic coercive field. Real films switch by nuclei and moving walls, at lower fields. The free path holds no atoms, and its barrier depends on the cell's size. It was searched with PET-MAD, on which its way between the saddles rests. The other methods have only the saddle that is highest in the main one.", "known_errors": ["The checks against measurements give mean differences, for r²SCAN+rVV10 unless another method is named. Our marks were set beforehand. A value's is in brackets, and changes between compositions or stresses have to be within 50% of their size, with 80% going the right way.", "The polarisation by the tetragonal route, against spontaneous ones inferred from Y-doped HfO2 films: 12% off on 3 values (mark 20%). This met our marks.", "That polarisation, against √3 times the remanent one of (111) HfO2 films with Ce, Y or Zr: 2.1 times as large on 5 values (mark 20%); the changes are 46% off; 2 of 2 go the right way. This missed our marks. A remanent value counts only the part of a film that is polar and switches.", "The steepest slope of a uniform reversal's energy against its polarisation, on the route where it's least, against the coercive fields along c of (111) HfO2 films with Ce, Y or Zr: 7.7 times as large on 5 values (mark 50%). This missed our marks. Films switch by nuclei and moving walls.", "Barriers have no measured values. Other dopants weren't checked, nor the effects of vacancies or strain.", "VASP's r²SCAN+rVV10 differs by 4% on 22 barriers (of 74 meV per formula unit on average).", "In undoped crystals, on 24 barriers (of 106 meV per formula unit on average), the differences from the RPA are 5% for r²SCAN+rVV10, 7% for r²SCAN, 5% for PBEsol, 9% for LDA and 12% for HSE06.", "The free path is searched twice, the second time harder, and the lower sound one is kept. ", "Our DFT code warns that the Berry phases' mesh is coarse, but 2×2×4 k-points changed 15 polarisations by 0.3% at most.", "Another quasi-random arrangement of the dopants changed 48 uniform barriers by 11% on average, and 37 meV per formula unit at most."], "doubts": ["Some of these results are doubtful; see the notes after them."], "starting_state": {"r²SCAN+rVV10": {"a_b_c_A": [5.176, 4.969, 5.015], "angles_deg": [87.8, 87.9, 87.9], "volume_per_cation_site_A3": 32.18, "by_element": {"Sr": {"coordination": 6.2, "bond_A": 2.411, "bader_charge_e": 1.58}, "Hf": {"coordination": 6.7, "bond_A": 2.106, "bader_charge_e": 2.72}, "O": {"coordination": 3.4, "bond_A": 2.107, "bader_charge_e": -1.36}}, "mean_anion_shifts_from_fluorite_A": {"tetragonal_along_a": 0.343, "polar_along_c": 0.302, "antipolar_along_c": 0.301}, "mean_stress_in_the_plane_GPa": -13.4}, "gap_eV": {"r²SCAN+rVV10": 4.17, "HSE06": 5.3}}, "uniform_reversal": {"by the tetragonal structure": {"motion": "The threefold oxygens go back through their fluorite sites, and the same layers end polar.", "barrier_meV_per_formula_unit": {"r²SCAN+rVV10": 63.0, "HSE06": 45.8}, "polarisation_uC_per_cm2": {"r²SCAN+rVV10": 54.9, "r²SCAN": 52.5, "PBEsol": 54.5, "LDA": 57.2}, "steepest_slope_as_a_field_there_and_back_MV_per_cm": {"r²SCAN+rVV10": [20.1, 16.2], "r²SCAN": [26.6, 21.4], "PBEsol": [23.1, 19.1], "LDA": [17.0, 14.0]}, "reversed_state's_energy_meV_per_formula_unit": {"r²SCAN+rVV10": 48.4, "r²SCAN": 45.4, "PBEsol": 42.4, "LDA": 45.0}, "r²SCAN+rVV10": {"tetragonal_minimum": "none, so the band may pass by other structures", "polarisation_normal_to_the_film_uC_per_cm2": 33.1, "anions'_mean_travel_against_the_cations_A": 0.574, "effective_charge_of_an_anion_over_that_travel_e": -1.95, "images": {"charge_switched_uC_per_cm2": [0.0, 6.8, 14.6, 24.3, 35.6, 48.4, 55.2, 61.3, 74.7, 90.4, 96.6, 103.5, 109.8], "energy_meV_per_formula_unit": [0.0, 6.7, 23.1, 36.1, 33.5, 21.1, 0.9, 16.3, 47.6, 63.0, 60.5, 53.1, 48.4], "largest_force_left_eV_per_A": 0.04}}, "top": {"r²SCAN+rVV10": {"a_b_c_A": [5.204, 5.008, 5.051], "angles_deg": [86.9, 87.2, 87.2], "volume_per_cation_site_A3": 32.79, "by_element": {"Sr": {"coordination": 6.4, "bond_A": 2.343, "bader_charge_e": 1.57}, "Hf": {"coordination": 6.4, "bond_A": 2.103, "bader_charge_e": 2.72}, "O": {"coordination": 3.3, "bond_A": 2.107, "bader_charge_e": -1.36}}, "mean_anion_shifts_from_fluorite_A": {"tetragonal_along_a": 0.307, "polar_along_c": -0.167, "antipolar_along_c": -0.154}, "mean_stress_in_the_plane_GPa": -11.4}, "gap_eV": {"r²SCAN+rVV10": 3.99, "HSE06": 5.13}}}, "with the layers changing roles": {"motion": "The spacer layers turn polar as the polar ones turn into spacers. Halfway is the Pbcn structure, or the tetragonal one where the antipolar shift vanishes.", "barrier_meV_per_formula_unit": {"r²SCAN+rVV10": 51.4, "r²SCAN": 41.5, "LDA": 50.2}, "HSE06_along_the_band": {"about": "The r²SCAN+rVV10 top is image 10, where the start is 0. HSE06 was run on each inner image whose r²SCAN+rVV10 energy over the start is positive and exceeds 80% of HSE06's at that top, and its highest counts as its top. Its own path wasn't relaxed.", "energy_by_image_meV_per_formula_unit": {"2": 16.5, "3": 15.3, "4": 4.0, "8": -1.6, "9": 18.9, "10": 32.1, "11": 33.6, "the band's end": 35.6}}, "polarisation_uC_per_cm2": {"r²SCAN+rVV10": 53.3, "r²SCAN": 50.5, "PBEsol": 52.2, "LDA": 54.8}, "steepest_slope_as_a_field_there_and_back_MV_per_cm": {"r²SCAN+rVV10": [11.1, 13.2], "r²SCAN": [13.5, 17.1], "PBEsol": [11.4, 14.8], "LDA": [10.8, 10.4]}, "reversed_state's_energy_meV_per_formula_unit": {"r²SCAN+rVV10": 40.9, "r²SCAN": 36.2, "PBEsol": 37.1, "LDA": 42.5}, "antipolar_shift_near_halfway_A": {"r²SCAN+rVV10": 0.04, "r²SCAN": 0.04, "PBEsol": 0.04, "LDA": 0.04}, "r²SCAN+rVV10": {"polarisation_normal_to_the_film_uC_per_cm2": 32.1, "anions'_mean_travel_against_the_cations_A": 0.556, "effective_charge_of_an_anion_over_that_travel_e": -1.96, "images": {"charge_switched_uC_per_cm2": [0.0, 9.9, 20.3, 31.1, 41.8, 51.4, 55.6, 61.9, 68.2, 77.5, 87.9, 96.9, 106.6], "energy_meV_per_formula_unit": [0.0, 12.4, 31.8, 35.9, 28.6, 18.2, 6.3, 13.0, 26.6, 43.9, 51.5, 46.7, 40.9], "largest_force_left_eV_per_A": 0.05}}, "top": {"r²SCAN+rVV10": {"a_b_c_A": [5.226, 5.009, 5.072], "angles_deg": [86.7, 86.7, 86.9], "volume_per_cation_site_A3": 33.05, "by_element": {"Sr": {"coordination": 6.3, "bond_A": 2.394, "bader_charge_e": 1.59}, "Hf": {"coordination": 6.3, "bond_A": 2.097, "bader_charge_e": 2.72}, "O": {"coordination": 3.2, "bond_A": 2.101, "bader_charge_e": -1.36}}, "mean_anion_shifts_from_fluorite_A": {"tetragonal_along_a": 0.327, "polar_along_c": -0.152, "antipolar_along_c": 0.181}, "mean_stress_in_the_plane_GPa": -10.2}, "gap_eV": {"r²SCAN+rVV10": 4.3, "HSE06": 5.44}}}, "across the cation planes": {"motion": "The threefold oxygens go on through a plane of cations, by the Pbcm structure. That moves charge the opposite way to the other two routes.", "barrier_meV_per_formula_unit": {"r²SCAN+rVV10": 130.3, "r²SCAN": 142.9, "PBEsol": 131.3, "LDA": 127.5, "HSE06": 151.2}, "polarisation_uC_per_cm2": {"r²SCAN+rVV10": 62.8, "r²SCAN": 64.7, "PBEsol": 63.4, "LDA": 62.8}, "steepest_slope_as_a_field_there_and_back_MV_per_cm": {"r²SCAN+rVV10": [17.0, 20.7], "r²SCAN": [17.7, 21.6], "PBEsol": [17.3, 21.8], "LDA": [17.7, 22.8]}, "reversed_state's_energy_meV_per_formula_unit": {"r²SCAN+rVV10": -3.0, "r²SCAN": -2.4, "PBEsol": -2.3, "LDA": -2.8}, "r²SCAN+rVV10": {"polarisation_normal_to_the_film_uC_per_cm2": 37.9, "anions'_mean_travel_against_the_cations_A": 0.63, "effective_charge_of_an_anion_over_that_travel_e": -2.03, "images": {"charge_switched_uC_per_cm2": [0.0, 7.7, 18.6, 32.8, 50.1, 70.5, 84.6, 97.7, 109.2, 118.6, 125.7], "energy_meV_per_formula_unit": [0.0, 8.2, 37.6, 84.7, 120.9, 130.5, 118.2, 80.2, 33.3, 4.5, -3.0], "largest_force_left_eV_per_A": 0.07}}, "top": {"r²SCAN+rVV10": {"a_b_c_A": [5.174, 4.939, 4.984], "angles_deg": [88.4, 88.2, 88.2], "volume_per_cation_site_A3": 31.8, "by_element": {"Sr": {"coordination": 6.1, "bond_A": 2.432, "bader_charge_e": 1.58}, "Hf": {"coordination": 6.3, "bond_A": 2.101, "bader_charge_e": 2.71}, "O": {"coordination": 3.1, "bond_A": 2.096, "bader_charge_e": -1.36}}, "mean_anion_shifts_from_fluorite_A": {"tetragonal_along_a": 0.368, "polar_along_c": 0.648, "antipolar_along_c": 0.645}, "mean_stress_in_the_plane_GPa": -10.0}, "gap_eV": {"r²SCAN+rVV10": 3.95, "HSE06": 5.05}}}}, "easiest_uniform_route": {"r²SCAN+rVV10": "with the layers changing roles", "r²SCAN": "with the layers changing roles", "LDA": "with the layers changing roles"}, "lowest_free_path_found": {"search": "PET-MAD relaxed 22 paths, towards 3 reversed states. The one that was kept, by its r²SCAN+rVV10 top, began as the route across the cation planes, taken by single rows of oxygen. It has 5 high summits in PET-MAD, of which r²SCAN+rVV10 refined 1.", "barrier_meV_per_formula_unit": {"r²SCAN+rVV10": 20.9, "r²SCAN": 21.4, "PBEsol": 20.2, "LDA": 21.2, "HSE06": 19.7}, "PET-MAD": {"deepest_well_on_the_way_under_both_polar_states_meV_per_formula_unit": 25}, "r²SCAN+rVV10": {"barrier_eV_per_cell": 0.67, "barrier_over_the_lowest_uniform_one": 0.41, "rows_of_oxygen_at_the_top": {"under a fifth of the way": 5, "on their way": 3, "over four fifths of the way": 0}}, "top": {"r²SCAN+rVV10": {"a_b_c_A": [5.156, 4.99, 5.045], "angles_deg": [87.2, 87.8, 87.9], "volume_per_cation_site_A3": 32.37, "by_element": {"Sr": {"coordination": 6.3, "bond_A": 2.43, "bader_charge_e": 1.58}, "Hf": {"coordination": 6.6, "bond_A": 2.107, "bader_charge_e": 2.71}, "O": {"coordination": 3.3, "bond_A": 2.106, "bader_charge_e": -1.36}}, "mean_anion_shifts_from_fluorite_A": {"tetragonal_along_a": 0.326, "polar_along_c": 0.391, "antipolar_along_c": 0.393}, "mean_stress_in_the_plane_GPa": -11.2}, "gap_eV": {"r²SCAN+rVV10": 4.43, "HSE06": 5.58}}}, "changes": {"from": "HfO2 with Sr on 3.12% of the cation sites and compensating vacancies on 1.56% of the O sites, as a (111) film at 0% biaxial strain", "the barrier to uniform reversal by the tetragonal structure, in meV per formula unit": {"r²SCAN+rVV10": -4.6, "HSE06": -17.9, "methods_agree_on_the_sign": "yes"}, "the barrier to uniform reversal with the layers changing roles, in meV per formula unit": "Not compared, as the two cases' bands pass by different structures halfway.", "the barrier to uniform reversal across the cation planes, in meV per formula unit": {"r²SCAN+rVV10": -31.4, "r²SCAN": -30.1, "PBEsol": -30.5, "LDA": -31.4, "HSE06": -36.3, "methods_agree_on_the_sign": "yes"}, "the barrier on the lowest free path found, in meV per formula unit": {"r²SCAN+rVV10": -29.9, "r²SCAN": -28.3, "PBEsol": -26.5, "LDA": -29.5, "HSE06": -28.3, "methods_agree_on_the_sign": "yes"}, "the polarisation that reverses by the tetragonal structure, in μC/cm²": {"r²SCAN+rVV10": 5.6, "r²SCAN": 4.9, "PBEsol": 4.8, "LDA": 5.2, "methods_agree_on_the_sign": "yes"}, "the polarisation that reverses across the cation planes, in μC/cm²": {"r²SCAN+rVV10": -3.1, "r²SCAN": -2.4, "PBEsol": -2.3, "LDA": -2.6, "methods_agree_on_the_sign": "yes"}}, "r²SCAN+rVV10_structure_at_the_top_with_the_layers_changing_roles": {"cell_A": [[10.444, 0.266, 0.308], [0.272, 10.01, 0.308], [0.272, 0.266, 10.138]], "fractional_positions": {"Sr": "0.9958 0.9872 0.0117", "Hf": "0.0129 0.9953 0.5387; 0.9824 0.2478 0.2701; 0.9828 0.2648 0.7846; 0.0151 0.4965 0.0389; 0.0094 0.4820 0.5230; 0.9841 0.7657 0.2834; 0.0071 0.7256 0.7475; 0.2300 0.9963 0.2804; 0.2488 0.0058 0.7763; 0.2629 0.2585 0.0400; 0.2614 0.2569 0.5296; 0.2396 0.5045 0.2797; 0.2461 0.4996 0.7904; 0.2690 0.7652 0.0353; 0.2622 0.7625 0.5338; 0.5207 0.9934 0.0237; 0.5095 0.9903 0.5319; 0.4802 0.2475 0.2692; 0.4782 0.2548 0.7750; 0.5111 0.4958 0.0312; 0.5046 0.4845 0.5249; 0.4802 0.7592 0.2791; 0.4888 0.7395 0.7627; 0.7405 0.0089 0.2849; 0.7462 0.0256 0.7653; 0.7606 0.2666 0.0419; 0.7620 0.2682 0.5366; 0.7417 0.5049 0.2900; 0.7480 0.5175 0.7909; 0.7595 0.7489 0.0457; 0.7609 0.7675 0.5396", "O": "0.1610 0.1174 0.1320; 0.0709 0.1034 0.3754; 0.1751 0.0927 0.6002; 0.0910 0.1127 0.8403; 0.1113 0.3686 0.1637; 0.1472 0.3695 0.4074; 0.1091 0.3574 0.6527; 0.1455 0.3629 0.9082; 0.1762 0.6016 0.1136; 0.0744 0.6056 0.3711; 0.1541 0.6124 0.6349; 0.0895 0.6053 0.8802; 0.1227 0.8531 0.1647; 0.1343 0.8612 0.4096; 0.1189 0.8641 0.6557; 0.1655 0.8617 0.8945; 0.4237 0.1501 0.1125; 0.3193 0.1523 0.3611; 0.4115 0.1402 0.6296; 0.3303 0.1458 0.8788; 0.3587 0.3907 0.1533; 0.3963 0.3843 0.4038; 0.3524 0.3860 0.6531; 0.3980 0.3897 0.9043; 0.4212 0.6487 0.1288; 0.3209 0.6511 0.3729; 0.4078 0.6362 0.6213; 0.3406 0.6415 0.8752; 0.3613 0.8991 0.1495; 0.3867 0.8920 0.4055; 0.3656 0.8809 0.6509; 0.4241 0.8800 0.8993; 0.6635 0.1065 0.1236; 0.5722 0.1036 0.3720; 0.6600 0.1110 0.6071; 0.5851 0.1149 0.8657; 0.6079 0.3623 0.1577; 0.6457 0.3702 0.4091; 0.6062 0.3652 0.6569; 0.6499 0.3824 0.9074; 0.6698 0.5937 0.1228; 0.5741 0.6072 0.3722; 0.6552 0.6191 0.6343; 0.5974 0.6316 0.8897; 0.6049 0.8533 0.1497; 0.6399 0.8649 0.4076; 0.6174 0.8735 0.6656; 0.7080 0.9022 0.9208; 0.9019 0.1532 0.1345; 0.8191 0.1563 0.3752; 0.9086 0.1453 0.6326; 0.8318 0.1544 0.8778; 0.8586 0.3968 0.1578; 0.8955 0.3865 0.4067; 0.8550 0.3943 0.6588; 0.8960 0.4020 0.9105; 0.9243 0.6526 0.1260; 0.8206 0.6543 0.3770; 0.9106 0.6389 0.6153; 0.8445 0.6691 0.8706; 0.8455 0.8783 0.1661; 0.8885 0.8962 0.4159; 0.8720 0.8844 0.6742"}}, "notes_on_the_results": {"doubts": ["On the route with the layers changing roles none of HSE06's inner points lies above the end, so it's given no barrier.", "In PET-MAD the free path passes through a structure 25 meV per formula unit below both polar states. The barrier that is given counts from the start, and the climb out of that structure is larger."]}, "run_times": ["tighter r²SCAN+rVV10 relaxations of the phases in our DFT code, 5 runs (95 atoms): 61 to 190 s each on 8 vCPUs (AMD EPYC, Intel Xeon).", "one route's r²SCAN+rVV10 relaxations and elastic bands in our DFT code, with starts and steps from PET-MAD, 3 runs (95 atoms): 1,100 to 2,088 s each on 8 vCPUs (Intel Xeon).", "a search for paths with PET-MAD, and its r²SCAN+rVV10 saddles in our DFT code, 4 runs (95 atoms): 748 to 2,264 s each on 16 vCPUs (AMD EPYC, Intel Xeon).", "r²SCAN+rVV10 single points in our DFT code, with a search for lower electronic states and Bader charges (95 atoms): 1,608 s on 8 vCPUs (AMD EPYC).", "the phases, bands and saddle relaxed again in r²SCAN, in our DFT code, with steps from PET-MAD (95 atoms): 1,662 s on 8 vCPUs (AMD EPYC).", "tighter r²SCAN relaxations of the phases in our DFT code (95 atoms): 342 s on 8 vCPUs (AMD EPYC 9755).", "r²SCAN single points in our DFT code, with a search for lower electronic states (95 atoms): 1,281 s on 8 vCPUs (AMD EPYC 9755).", "the phases, bands and saddle relaxed again in PBEsol, in our DFT code, with steps from PET-MAD (95 atoms): 1,155 s on 8 vCPUs (AMD EPYC).", "tighter PBEsol relaxations of the phases in our DFT code (95 atoms): 116 s on 8 vCPUs (AMD EPYC).", "PBEsol single points in our DFT code, with a search for lower electronic states (95 atoms): 274 s on 8 vCPUs (AMD EPYC 9755).", "the phases, bands and saddle relaxed again in LDA, in our DFT code, with steps from PET-MAD (95 atoms): 1,203 s on 8 vCPUs (AMD EPYC).", "tighter LDA relaxations of the phases in our DFT code (95 atoms): 217 s on 8 vCPUs (AMD EPYC 9755).", "LDA single points in our DFT code, with a search for lower electronic states (95 atoms): 233 s on 8 vCPUs (AMD EPYC 9755).", "HSE06 single points in our DFT code, with a search for lower electronic states, 4 runs (95 atoms): 14 to 68 s each on one H100.", "r²SCAN+rVV10 single points in our DFT code, with a search for lower electronic states and Berry phases (95 atoms): 2,231 s on 8 vCPUs (AMD EPYC).", "r²SCAN single points in our DFT code, with a search for lower electronic states and Berry phases (95 atoms): 1,861 s on 8 vCPUs (AMD EPYC).", "PBEsol single points in our DFT code, with a search for lower electronic states and Berry phases (95 atoms): 941 s on 8 vCPUs (AMD EPYC 9755).", "LDA single points in our DFT code, with a search for lower electronic states and Berry phases (95 atoms): 844 s on 8 vCPUs (AMD EPYC 9755)."]}